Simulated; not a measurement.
{"formula": "CaLa2CoO6", "space_group": "P2_1/c", "property": "orbital make-up of the electronic states", "method": {"name": "r²SCAN+U (U = 2.3 eV on Co), with Löwdin's projections of the states", "program": "our DFT code", "known_error": "In our tests on eleven compounds of Cr to Ni, VASP's U, which acts on other orbitals than our DFT code's, gave the d states 1 to 9 points more of the valence edge, in one made the lowest empty state another band's, and moved the d states' centre up by up to 0.4 eV and the anion's p down by up to 0.6 in the five where those were compared, while another choice of orbitals often changes a share by 10 to 60% of itself."}, "notes": ["Our DFT code projects the states on free atoms' orbitals, made orthogonal by Löwdin's method, and our own script averages over energy, so counts and shares are approximate.", "A shell's centre is the mean energy of the middle 80% of its filled states, over all its element's atoms, and its marks are the means around their 10% and 90% points. Its count includes its share of the bonds, so a formally empty shell has one too.", "What a shell has below the lowest energy that is counted, as in the 2s bands of N, O and F, is left out, so its count can be short.", "Energies are from the valence-band top, and states are counted down to −12 eV. A shell may have gaps between its marks, so its centre is a mean and needn't be a level. Weight in a distant band can pull a mark far out, and the centre too.", "The U lowers the filled states of the shell that it acts on and raises the empty ones, so these figures depend on its size.", "The shares of the highest filled and the lowest empty state are means over any states that are degenerate with them. Those within 0.3 eV can differ, since a flatter band nearby can outweigh that state.", "The rest of the states lies in shells that aren't named, such as most elements' outer s, or in no orbital, as between the atoms. Most metals' empty p shells aren't projected on, so their neighbours' counts and shares take in part of that weight.", "The empty d shell of Ca is projected on for the shares, and not for the counts.", "The d shells of Ca and La are wide enough to take in part of the neighbours' states, so their weight in the filled states can be too high.", "The f shell of La is empty in the free atom, so its count is mixed in from other states, and its weight in the filled states depends much on the projection.", "The remaining notes are on the crystal's structure and ground state.", "In our tests on oxides, the gap in r²SCAN with a U missed measured ones by 0.5 eV on average, and was about as often too wide as too narrow.", "r²SCAN+U can choose the wrong magnetic order, or give one to a crystal that really has none."], "caution": "The crystal's structure or ground state is in some doubt; see the notes after the results.", "structure": {"cell": {"a": 5.622, "b": 5.716, "c": 9.727, "beta": 124.57}, "sites": [["Ca", "2a", 0, 0, 0], ["La", "4e", 0.2626, 0.0444, 0.7504], ["Co", "2d", 0.5, 0, 0.5], ["O", "4e", 0.1824, 0.0287, 0.2733], ["O", "4e", 0.2786, 0.6882, 0.0465], ["O", "4e", 0.3678, 0.2304, 0.0521]], "relaxed_in": "r²SCAN+U (U = 2.3 eV on Co)", "starting_structure": "a calculated one from the Open Quantum Materials Database"}, "values": {"filled_shells": {"La 5d": {"electrons_per_atom": 1.1, "centre_eV": -2.27, "lower_mark_eV": -4.1, "upper_mark_eV": -0.8}, "La 4f": {"electrons_per_atom": 0.2, "centre_eV": -1.42, "lower_mark_eV": -3.5, "upper_mark_eV": -0.4}, "Co 3d": {"electrons_per_atom": 6.9, "centre_eV": -3.37, "lower_mark_eV": -5.0, "upper_mark_eV": -0.5}, "O 2p": {"electrons_per_atom": 4.9, "centre_eV": -1.89, "lower_mark_eV": -4.0, "upper_mark_eV": -0.4}}, "shares_within_0.3_eV_of_the_valence_band_top_percent": {"O 2p": 74, "Co 3d": 20, "La 5d": 2, "La 4f": 1, "Ca 3d": 1, "the rest": 3}, "shares_within_0.3_eV_of_the_conduction_band_bottom_percent": {"Co 3d": 62, "O 2p": 28, "La 5d": 3, "Ca 3d": 2, "La 4f": 1, "the rest": 4}, "shares_of_the_highest_filled_state_percent": {"O 2p": 73, "Co 3d": 21, "La 5d": 1, "the rest": 5}, "shares_of_the_lowest_empty_state_percent": {"Co 3d": 65, "O 2p": 24, "La 5d": 3, "Ca 3d": 2, "La 4f": 1, "the rest": 4}, "other_spins_edge_below_the_valence_band_top_eV": 0.21, "other_spins_edge_above_the_conduction_band_bottom_eV": 0.0, "top_and_bottom_have_opposite_spins": true}, "ground_state": {"method": "r²SCAN+U", "program": "our DFT code", "energy_above_hull_meV_per_atom": 36, "magnetic_order": "ferromagnetic", "kind_of_order_is_decided_in_this_method": false}, "notes_on_the_results": {"notes": ["The remaining notes are on the crystal's structure and ground state.", "The magnetic order is undecided, since the lowest states are too close to rank with confidence.", "The gap depends on the order: in r²SCAN+U and on the same k-points, another state, with opposed spins and no net moment, has a gap that is 0.06 eV wider.", "The electrons with a U may settle in several states, and this is the lowest that a search found in this cell."]}, "run_times": {"this_property": ["Our DFT code, r²SCAN+U single point with density of states, 2 runs (20 atoms, 75 k-points, 700-point k-mesh for the density of states, spin-polarised): 91 to 98 s each on 16 vCPUs (AMD EPYC).", "Of these, the runs added for the analysis of the shells (methods run: r²SCAN+U) used 26 vCPU-minutes.", "Of these, the runs added for the analysis of the band edges (methods run: r²SCAN+U) used 24 vCPU-minutes.", "A calculation may also rest on runs that weren't added for it."]}}